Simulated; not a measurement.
{"reaction": "Ca(dmap)2 → Ca(dmap) + dmap", "what": "Loss of dmap from bis(1-dimethylamino-2-propoxo)calcium as a radical, in the gas", "ligands": {"dmap": "1-dimethylamino-2-propoxo"}, "about": "Each species is calculated as one uncharged molecule in vacuum, in its lowest form found, whatever its form in a real solid, liquid or vapour. Molecules are chosen to fill series, and some have never been made.", "series": ["Loss of dmap from M(dmap)2 as a radical, in the gas", "Loss of X from CaX2 as a radical, in the gas"], "method": {"program": "The DFT code, in Gaussian basis sets, with all electrons and scalar relativity (X2C).", "structures": "Shapes, conformers and spins were searched with the learned potential OrbMol-v2. The lowest few of each spin were then relaxed in PBE0-D3(BJ), which also gave the harmonic vibrations. That used x2c-TZVPPall on C and H, and the energies' basis on other atoms.", "energies": "Single points on those structures, each with a search for lower electronic states, in x2c-TZVPPall (quadruple zeta from K on) with added diffuse functions, and with no counterpoise correction. Open shells are unrestricted, and so is a singlet where that lowers it. Each species has the spin that is lowest in ωB97M-V, which is the main method. ωB97M(2) is a double hybrid.", "CCSD(T)": "On restricted Hartree–Fock orbitals, in x2c-TZVPPall, plus MP2's change on going to x2c-QZVPPall with added diffuse functions. Hf to Hg instead have cc-pwCVTZ-PP and cc-pwCVQZ-PP, with core potentials. The valence is correlated, with any shells just under it, and the rest is frozen. It isn't extrapolated to a complete basis.", "thermal_terms": "An ideal gas at 1 bar, of rigid rotors with PBE0-D3(BJ)'s unscaled harmonic vibrations. The entropy of modes under about 100 cm⁻¹ is damped by Grimme's formula. Only one conformer counts, so entropies and free energies of floppy molecules are rough. All the methods share these terms, and the spin–orbit shift.", "charges_and_bond_orders": "Intrinsic charges and spin populations come from the DFT code's own form of intrinsic atomic orbitals, and bond orders are Wiberg–Mayer indices in similar orbitals.", "spin_orbit_coupling": "Only degenerate radicals' first-order lowering is counted, from their PBE0 orbitals, or for a free atom from the DFT code's built-in PBE atom."}, "check_against_measurements": "This reaction counts as unchecked, as the check had too few cases like it. On 36 measured main-group bond enthalpies (nearly all to H, halogens or alkyls, and none of them to Ga or In), ωB97M-V is off by a mean of 10 kJ/mol (3.1%), and passes the marks that were set beforehand.", "check_of_the_search": "Of 139 random reactions that were searched again, with 2.5 times the effort and other random starts, 0 of 263 species and 2 of 32 saddles came out over 4 kJ/mol lower. The largest fall in a barrier was 41 kJ/mol (13%). The reaction enthalpies moved by a mean of 0.1 kJ/mol (0.04%). That leaves out 1 whose repeat hadn't ended.", "products_less_reactants": {"enthalpy_at_298_K_kJ_per_mol": {"ωB97M-V": 466.9, "PBE0-D3(BJ)": 430.2, "r²SCAN-D4": 416.3, "ωB97M(2)": 455.6, "CCSD(T)": 477.2}, "agreement": "The 5 values agree on its sign. They span 61 kJ/mol, or 13% of ωB97M-V's.", "its_parts_kJ_per_mol": {"ωB97M-V electronic energy": 474.3, "spin–orbit shift": 0.0, "PBE0-D3(BJ) zero-point energy": -6.7, "heating to 298 K": -0.8}, "PBE0-D3(BJ)_entropy_at_298_K_J_per_mol_K": 201, "ωB97M-V_Gibbs_energy_at_1_bar_kJ_per_mol": {"298 K": 407, "500 K": 363, "700 K": 319}, "D3(BJ)_dispersion's_part_of_PBE0's_value_kJ_per_mol": 19.7}, "the_broken_bond_in_PBE0-D3(BJ)": {"ligand": "dmap", "binds": "by 2 of its 2 possible donor atoms", "distances_Å": {"Ca–O": 2.128, "Ca–N": 2.514}, "sum_of_those_bonds'_orders": 0.38, "ligand's_intrinsic_charge_e": -0.91, "ligand's_Bader_charge_e": -0.8, "electronic_energy_to_part_the_unrelaxed_fragments_kJ_per_mol": 477, "their_relaxation_afterwards_kJ_per_mol": {"the rest": -4, "the ligand": -36}}, "ceilings_on_the_rate": {"method": "A rough ceiling, as no path was searched: the equilibrium constant, times the rate at which the two products would rejoin if every collision of hard spheres 5 Å across did so, and at most kT/h. A barrier to rejoining, a change of spin or the need to line up makes the real rate lower, perhaps by powers of ten. It's the forward rate alone, in the high-pressure limit, so a small molecule at a reactor's pressure can be far slower, and a surface far faster. The rates aren't checked against measurements, and an error of 10 kJ/mol changes one 8-fold at 300 °C. The methods share their entropies, whose error can be tenfold too, and isn't in the spread.", "200 °C": {"log10_of_the_rate_per_s": {"ωB97M-V": -31.0, "PBE0-D3(BJ)": -27.0, "r²SCAN-D4": -25.4, "ωB97M(2)": -29.8, "CCSD(T)": -32.2}, "spread_across_methods_in_powers_of_ten": 6.7, "in_ωB97M-V": {"set_by": "the products' parting", "ΔH_kJ_per_mol": 465, "log10_of_the_prefactor_of_exp(−ΔH/RT)_per_s": 20.3}}, "300 °C": {"log10_of_the_rate_per_s": {"ωB97M-V": -22.0, "PBE0-D3(BJ)": -18.6, "r²SCAN-D4": -17.4, "ωB97M(2)": -20.9, "CCSD(T)": -22.9}, "spread_across_methods_in_powers_of_ten": 5.5, "in_ωB97M-V": {"set_by": "the products' parting", "ΔH_kJ_per_mol": 464, "log10_of_the_prefactor_of_exp(−ΔH/RT)_per_s": 20.3}}, "400 °C": {"log10_of_the_rate_per_s": {"ωB97M-V": -15.6, "PBE0-D3(BJ)": -12.7, "r²SCAN-D4": -11.7, "ωB97M(2)": -14.7, "CCSD(T)": -16.4}, "spread_across_methods_in_powers_of_ten": 4.7, "in_ωB97M-V": {"set_by": "the products' parting", "ΔH_kJ_per_mol": 462, "log10_of_the_prefactor_of_exp(−ΔH/RT)_per_s": 20.3}}}, "species": [{"species": "Ca(dmap)2", "name": "bis(1-dimethylamino-2-propoxo)calcium", "formula": "C10H24CaN2O2", "spin": "singlet", "starts_relaxed": {"by the learned potential": 32, "by DFT, until clearly higher": 3}, "in_PBE0-D3(BJ)": {"bonds_to_the_centre": [{"ligand": "dmap", "count": 2, "binds": "by 2 of its 2 possible donor atoms", "distances_Å": {"Ca–O": 2.128, "Ca–N": 2.514}, "sum_of_those_bonds'_orders": 0.38, "ligand's_intrinsic_charge_e": -0.91}], "angles_degrees": {"N–Ca–N": [110], "N–Ca–O": [74, 121, 123], "O–Ca–O": [155]}, "centre's_charge_e": {"intrinsic": 1.81, "Bader": 1.6}, "dipole_moment_D": 4.13, "highest_filled_level_eV": -5.83, "orbital_gap_eV": 5.36, "zero_point_energy_kJ_per_mol": 898.5, "entropy_at_298_K_J_per_mol_K": 597, "strongest_harmonic_infrared_bands_[cm⁻¹,km/mol]": [[565, 149], [1180, 186], [1211, 112], [2864, 207], [2988, 251]], "atoms_Å": "Ca 0.000 0.000 0.000; O 0.395 1.696 1.223; C 0.702 2.924 0.706; C 1.838 3.606 1.459; C 1.095 2.816 -0.777; N 0.175 1.971 -1.551; C -1.163 2.544 -1.596; C 0.675 1.769 -2.899; H -0.167 3.613 0.765; H 2.736 2.982 1.420; H 2.077 4.593 1.051; H 1.557 3.721 2.506; H 2.084 2.346 -0.834; H 1.176 3.813 -1.242; H -1.164 3.538 -2.067; H -1.560 2.646 -0.586; H -1.824 1.893 -2.172; H 1.673 1.328 -2.863; H 0.016 1.092 -3.447; H 0.743 2.713 -3.459; O -1.002 -1.798 -0.534; C -0.347 -2.899 -1.015; C -1.085 -3.554 -2.176; C 1.072 -2.533 -1.482; N 1.789 -1.688 -0.517; C 3.054 -1.236 -1.071; C 2.018 -2.390 0.738; H -0.243 -3.678 -0.233; H -2.081 -3.852 -1.848; H -0.564 -4.439 -2.555; H -1.201 -2.838 -2.994; H 1.663 -3.436 -1.708; H 0.987 -1.956 -2.410; H 3.550 -0.563 -0.370; H 3.733 -2.075 -1.284; H 2.879 -0.700 -2.005; H 2.544 -1.736 1.435; H 1.065 -2.684 1.180; H 2.622 -3.297 0.592"}}, {"species": "Ca(dmap)", "name": "(1-dimethylamino-2-propoxo)calcium", "formula": "C5H12CaNO", "spin": "doublet", "⟨S²⟩_in_ωB97M-V": 0.75, "starts_relaxed": {"by the learned potential": 24, "by DFT, until clearly higher": 1}, "in_PBE0-D3(BJ)": {"bonds_to_the_centre": [{"ligand": "dmap", "count": 1, "binds": "by 2 of its 2 possible donor atoms", "distances_Å": {"Ca–O": 2.039, "Ca–N": 2.533}, "sum_of_those_bonds'_orders": 0.44, "ligand's_intrinsic_charge_e": -0.96}], "angles_degrees": {"N–Ca–O": [73]}, "centre's_charge_e": {"intrinsic": 0.96, "Bader": 0.81}, "centre's_intrinsic_spin_population": 0.93, "dipole_moment_D": 3.62, "highest_filled_level_eV": -3.39, "orbital_gap_eV": 2.11, "zero_point_energy_kJ_per_mol": 450.3, "entropy_at_298_K_J_per_mol_K": 414, "strongest_harmonic_infrared_bands_[cm⁻¹,km/mol]": [[575, 64], [1182, 88], [1494, 82], [2907, 59], [2993, 145]], "atoms_Å": "Ca 0.000 0.000 0.000; O 0.386 1.300 1.522; C 1.227 2.389 1.473; C 2.072 2.521 2.731; C 2.142 2.281 0.250; N 1.406 1.878 -0.956; C 0.461 2.907 -1.368; C 2.327 1.582 -2.042; H 0.644 3.324 1.380; H 2.681 1.623 2.867; H 2.733 3.392 2.690; H 1.420 2.621 3.599; H 2.688 3.221 0.069; H 2.886 1.501 0.447; H -0.267 3.088 -0.577; H -0.071 2.580 -2.264; H 0.969 3.855 -1.595; H 1.772 1.240 -2.918; H 2.917 2.464 -2.328; H 3.015 0.791 -1.740"}}, {"species": "dmap", "name": "1-dimethylamino-2-propoxyl radical", "formula": "C5H12NO", "smiles": "C[C@H]([O])CN(C)C", "spin": "doublet", "⟨S²⟩_in_ωB97M-V": 0.758}], "run_times": ["search over shapes, conformers and spins, with the learned potential OrbMol-v2, 3 runs (19 to 39 atoms): 47 to 365 s each on 4 vCPUs (AMD EPYC).", "PBE0-D3(BJ) relaxations and vibrations, in the DFT code (39 atoms): 801 s on 16 vCPUs (AMD EPYC).", "single points in four functionals, with PBE0's charges and bond orders, in the DFT code (39 atoms): 240 s on 16 vCPUs (AMD EPYC).", "PBE0-D3(BJ) relaxations and vibrations, in the DFT code, 2 runs (19 to 20 atoms): 68 to 310 s each on 8 vCPUs (AMD EPYC).", "single points in four functionals, with PBE0's charges and bond orders, in the DFT code, 2 runs (19 to 20 atoms): 81 to 372 s each on 8 vCPUs (AMD EPYC).", "CCSD(T) in a triple-zeta basis, and MP2 in a quadruple-zeta one, in the DFT code, 2 runs (20 to 39 atoms): 43 to 84 s each on one H200.", "CCSD(T) in a triple-zeta basis, and MP2 in a quadruple-zeta one, in the DFT code, in which at least one calculation stopped for want of memory (19 atoms): 91 s on 16 vCPUs (AMD EPYC).", "CCSD(T) in a triple-zeta basis, and MP2 in a quadruple-zeta one, in the DFT code (19 atoms): 592 s on 32 vCPUs (AMD EPYC).", "PBE0-D3(BJ) single points of the two unrelaxed fragments, in the DFT code (20 atoms): 20 s on 16 vCPUs (AMD EPYC)."]}